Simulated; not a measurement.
{"material": "YNi₅ on AlN(0001)", "family": "contacts to nitride semiconductors", "design": {"semiconductor": "AlN", "face": "(0001)", "contact": "YNi5"}, "name": "YNi₅ on AlN(0001)", "semiconductor": "AlN", "semiconductor_face": "(0001)", "contact": "YNi5", "contact_structure": "relaxed from COD 1537724", "contact_space_group": "P6/mmm", "spin": "collinear, started from parallel moments", "terminating_element": null, "segregated_element": null, "method": "Periodic cells of alternating semiconductor and contact, each with two interfaces and its own orientation of the contact, which takes the strain. The learned potential PET-MAD chose each cell's endings and arrangement. Our DFT code then relaxed all but the semiconductor's middle in r²SCAN (PAW, 480 eV). A barrier joins r²SCAN's Fermi level to the bulk's HSE06 band edges through the electrostatic potential in that middle, with spin–orbit coupling in the valence edge. It is the named face's, and the interface energy is the mean of that face's and the opposite one's. The interface energy is against the bulk semiconductor and the strained contact, whose strain energy is r²SCAN's, at the chemical potentials given, which are in the middle of any range that is left free, and against the pure element for any added atoms. What any stress in that crystal adds to their difference is taken out. The comparison with measurements doesn't test that strain energy. The interface energy with no reservoir has each cell at the potentials that favour it least, of those that the two crystals allow. A relaxation has settled once its forces are under 0.12 eV/Å and the next step promises under 0.03 eV, or once they are under 0.35 eV/Å and two steps have gained under 0.03 eV.", "check_against_measurements": {"summary": "This method failed its comparison with measurements on such contacts. Against published electron barriers of 13 contacts on GaN and AlN, it was 1.16 eV off (root mean square), though studies of n-type and p-type layers differ by more than that among themselves. Within one study, the difference between two contacts was 1.00 eV off, which is worse than the 0.42 eV of predicting none. AlGaN₂, BN, most compounds and interface energies are unchecked. That comparison came before the search was made to favour stoichiometric faces, and a rerun of most of its cases was still worse than predicting none. The calculated gaps of GaN and AlN are 3.15 and 5.61 eV, against a measured 3.43 (Liu et al., MRS Proceedings) and 6.02 (Physical Review B 82, 075208, 2010). So these values are this method's, and aren't known to be a real contact's.", "properties": {}}, "notes": ["on this polar face the barrier is rough, as the potential's slope in the semiconductor's middle is followed in a straight line to the face", "every interface is clean and at 0 K; the search lets the outer 3 to 4 Å of each crystal mix, which for a reactive metal can take up most or all of the contact, as that may be only 11 Å thick", "the search is short and can miss the lowest arrangement, and the barriers have no image lowering or band bending", "the k-mesh is shifted to leave out the zone's centre, so states at a band's very edge aren't sampled; a negative barrier means that the Fermi level lies in the band, and its size is rough", "VASP supplied the band edges' small steps from the k-mesh to the true extrema, and the spin–orbit shift", "in choosing the cells, any more or less N than a stoichiometric face has was priced at whichever end of the semiconductor's range of chemical potentials favours it least", "the search could add or remove outer atoms, so the element that meets the contact needn't be the one that usually ends this face"], "electron_barrier_eV": 2.77, "hole_barrier_eV": 2.84, "hse06_band_gap_eV": 5.61, "interface_energy_J_per_m2": 1.64, "interface_energy_with_no_reservoir_J_per_m2": 1.96, "values_are": "means over the cells", "cells_without_a_result": 0, "barrier_standard_error_eV": 0.16, "barrier_standard_error_is": "from the 0.27 eV by which such a contact's cells usually scatter", "chemical_potentials_against_the_elements_eV": {"Al": -1.63, "N": -1.63, "Y": -0.9, "Ni": -0.18}, "cells": [{"contact_face": "(0001)", "contact_strains_percent": [-2.1, -2.1], "area_angstrom2": 58.5, "formula": "Al63N63Ni47Y13", "electron_barrier_eV": 2.7, "hole_barrier_eV": 2.91, "interface_energy_J_per_m2": 1.62, "rough_electron_barrier_at_the_opposite_face_eV": 2.8, "k_mesh": [4, 4, 1], "largest_force_eV_per_angstrom": 0.021, "relaxation_settled": true, "thickest_mixed_layer_angstrom": 0.0, "contact_atoms": 60, "contact_atoms_over_3.6_angstrom_from_the_semiconductors": 45, "structure_from_the_learned_potential": {"lattice_angstrom": [[-1.553, 8.069, 0.0], [-6.212, -5.38, 0.0], [3.713, -0.759, 36.842]], "species": ["Ni", "Ni", "Ni", "Ni", "Ni", "Ni", "Ni", "Ni", "Ni", "Y", "Y", "Y", "Ni", "Ni", "Ni", "Y", "N", "N", "N", "N", "N", "N", "N", "Al", "Al", "Al", "Al", "Al", "Al", "Al", "N", "N", "N", "N", "N", "N", "N", "Al", "Al", "Al", "Al", "Al", "Al", "Al", "N", "N", "N", "N", "N", "N", "N", "Al", "Al", "Al", "Al", "Al", "Al", "Al", "N", "N", "N", "N", "N", "N", "N", "Al", "Al", "Al", "Al", "Al", "Al", "Al", "N", "N", "N", "N", "N", "N", "N", "Al", "Al", "Al", "Al", "Al", "Al", "Al", "N", "N", "N", "N", "N", "N", "N", "Al", "Al", "Al", "Al", "Al", "Al", "Al", "N", "N", "N", "N", "N", "N", "N", "Al", "Al", "Al", "Al", "Al", "Al", "Al", "N", "N", "N", "N", "N", "N", "N", "Al", "Al", "Al", "Al", "Al", "Al", "Al", "N", "N", "N", "N", "N", "N", "N", "Al", "Al", "Al", "Al", "Al", "Al", "Al", "Ni", "Ni", "Ni", "Ni", "Ni", "Y", "Y", "Y", "Ni", "Ni", "Ni", "Ni", "Ni", "Ni", "Ni", "Ni", "Ni", "Y", "Ni", "Ni", "Y", "Ni", "Ni", "Y", "Ni", "Ni", "Ni", "Ni", "Ni", "Ni", "Ni", "Ni", "Ni", "Ni", "Ni", "Y", "Ni", "Ni", "Y", "Ni", "Ni", "Y", "Ni", "Ni"], "cartesian_positions_angstrom": [[-6.508, -2.363, -14.4], [-3.474, 0.309, -14.329], [-5.012, 2.093, -14.316], [-5.0, -4.216, -14.304], [-5.791, -0.144, -14.308], [-1.163, 0.784, -14.287], [-4.174, 4.315, -14.257], [-1.865, 4.875, -14.248], [-1.946, -1.483, -14.25], [-4.415, -2.332, -12.574], [-2.119, 2.72, -12.533], [-7.59, 2.025, -12.504], [-2.462, -0.283, -12.249], [-4.858, 3.307, -12.242], [-3.272, 5.319, -12.182], [-4.783, 0.764, -11.86], [-4.661, 2.638, -10.329], [-3.139, 0.006, -10.32], [-3.094, 5.371, -10.281], [-1.549, 2.696, -10.294], [-4.672, -2.683, -10.276], [-7.761, 2.676, -10.269], [-6.167, 0.04, -10.224], [-4.665, 4.476, -9.725], [-6.218, -3.595, -9.722], [-1.522, 4.49, -9.713], [-1.555, -0.899, -9.702], [-3.054, 1.815, -9.629], [-6.254, 1.827, -9.571], [-4.666, -0.96, -9.571], [-4.656, 4.467, -7.805], [-1.566, -0.896, -7.792], [-1.549, 4.489, -7.793], [-6.216, -3.588, -7.791], [-3.108, 1.788, -7.766], [-4.652, -0.902, -7.724], [-6.209, 1.804, -7.72], [-3.108, 5.375, -7.196], [-1.541, 2.699, -7.184], [-4.658, -2.716, -7.176], [-0.019, 0.011, -7.172], [-6.22, -0.002, -7.157], [-4.651, 2.698, -7.152], [-3.098, -0.004, -7.15], [-4.658, -2.698, -5.279], [-6.215, -0.003, -5.27], [-3.103, 0.0, -5.266], [-4.655, 2.691, -5.267], [-0.006, 0.0, -5.277], [-1.552, 2.691, -5.285], [-3.108, 5.378, -5.29], [-6.214, -3.587, -4.679], [-1.557, 4.482, -4.68], [-4.66, -0.901, -4.68], [-6.214, 1.794, -4.68], [-1.552, -0.901, -4.677], [-3.102, 1.794, -4.674], [-4.657, 4.484, -4.676], [-6.212, -3.586, -2.781], [-1.553, 4.483, -2.781], [-4.659, -0.897, -2.781], [-6.212, 1.793, -2.781], [-1.553, -0.897, -2.781], [-3.106, 1.793, -2.781], [-4.659, 4.483, -2.781], [-4.659, -2.69, -2.193], [-6.212, 0.0, -2.193], [-3.106, 0.0, -2.193], [-4.659, 2.69, -2.193], [0.0, 0.0, -2.193], [-1.553, 2.69, -2.193], [-3.106, 5.38, -2.193], [-4.659, -2.69, -0.294], [-6.212, 0.0, -0.294], [-3.106, 0.0, -0.294], [-4.659, 2.69, -0.294], [0.0, 0.0, -0.294], [-1.553, 2.69, -0.294], [-3.106, 5.38, -0.294], [-6.212, -3.586, 0.294], [-1.553, 4.483, 0.294], [-4.659, -0.897, 0.294], [-6.212, 1.793, 0.294], [-1.553, -0.897, 0.294], [-3.106, 1.793, 0.294], [-4.659, 4.483, 0.294], [-6.212, -3.586, 2.193], [-1.553, 4.483, 2.193], [-4.659, -0.897, 2.193], [-6.212, 1.793, 2.193], [-1.553, -0.897, 2.193], [-3.106, 1.793, 2.193], [-4.659, 4.483, 2.193], [-4.659, -2.69, 2.781], [-6.212, 0.0, 2.781], [-3.106, 0.0, 2.781], [-4.659, 2.69, 2.781], [0.0, 0.0, 2.781], [-1.553, 2.69, 2.781], [-3.106, 5.38, 2.781], [-4.652, -2.69, 4.687], [-6.206, -0.007, 4.69], [-3.11, -0.006, 4.687], [-4.656, 2.699, 4.69], [-0.01, -0.001, 4.689], [-1.553, 2.69, 4.694], [-3.11, 5.386, 4.687], [-6.2, -3.583, 5.254], [-1.561, 4.492, 5.254], [-4.652, -0.905, 5.28], [-6.212, 1.794, 5.238], [-1.565, -0.897, 5.279], [-3.11, 1.782, 5.254], [-4.655, 4.494, 5.28], [-6.211, 1.795, 7.125], [-1.569, 4.5, 7.162], [-3.11, 1.772, 7.161], [-6.19, -3.578, 7.162], [-1.574, -0.893, 7.214], [-4.649, -0.915, 7.214], [-4.647, 4.503, 7.214], [-1.553, 2.691, 7.663], [-7.754, 2.689, 7.702], [-6.215, 0.012, 7.702], [-4.666, 2.684, 7.702], [-3.122, 0.007, 7.805], [-3.093, 5.392, 7.804], [-4.656, -2.704, 7.806], [-1.554, 2.69, 9.544], [-7.747, 2.689, 9.582], [-6.221, 0.018, 9.582], [-4.671, 2.675, 9.582], [-3.153, 0.034, 9.827], [-3.056, 5.404, 9.825], [-4.666, -2.745, 9.829], [-3.102, 1.922, 10.247], [-1.447, 4.415, 10.247], [-6.327, -3.645, 10.249], [-6.214, 1.794, 10.278], [-1.509, -0.805, 10.306], [-4.604, 4.398, 10.307], [-4.762, -0.901, 10.311], [-1.552, 2.694, 12.384], [-0.739, 0.227, 12.499], [-6.036, -0.748, 12.5], [-4.094, 3.223, 12.504], [-6.21, 1.799, 12.687], [-4.906, -3.329, 12.937], [-2.423, 5.49, 12.94], [-3.537, 0.538, 12.941], [-1.251, 1.371, 14.547], [-6.772, -1.768, 14.545], [-2.846, 3.091, 14.55], [-7.49, 2.28, 14.628], [-5.993, 0.444, 14.626], [-5.151, 2.66, 14.629], [-4.398, 4.912, 14.679], [-4.418, -1.337, 14.68], [-2.054, -0.885, 14.683], [-2.076, 5.39, 16.66], [-5.741, -0.909, 16.6], [-1.546, 2.692, 16.575], [-3.626, 0.888, 16.658], [-1.022, 0.049, 16.603], [-3.106, -1.795, 16.618], [-5.163, -3.586, 16.659], [-4.104, 3.558, 16.603], [-6.212, 1.79, 16.616], [-2.838, 3.135, 18.585], [-5.954, 0.445, 18.592], [-6.729, -1.792, 18.591], [-4.406, -1.343, 18.58], [-1.29, 1.353, 18.59], [-2.07, -0.891, 18.58], [-7.506, 2.244, 18.59], [-4.395, 4.929, 18.594], [-5.172, 2.688, 18.583], [-2.071, 5.38, 20.514], [-5.684, -0.894, 20.591], [-1.528, 2.709, 20.57], [-3.62, 0.904, 20.532], [-1.043, 0.003, 20.564], [-3.138, -1.759, 20.558], [-5.168, -3.588, 20.523], [-4.133, 3.548, 20.567], [-6.201, 1.778, 20.566]]}, "structure_relaxed_in_r2scan": {"lattice_angstrom": [[-1.553, 8.069, 0.0], [-6.212, -5.38, 0.0], [3.719, -0.751, 36.86]], "species": ["Ni", "Ni", "Ni", "Ni", "Ni", "Ni", "Ni", "Ni", "Ni", "Y", "Y", "Y", "Ni", "Ni", "Ni", "Y", "N", "N", "N", "N", "N", "N", "N", "Al", "Al", "Al", "Al", "Al", "Al", "Al", "N", "N", "N", "N", "N", "N", "N", "Al", "Al", "Al", "Al", "Al", "Al", "Al", "N", "N", "N", "N", "N", "N", "N", "Al", "Al", "Al", "Al", "Al", "Al", "Al", "N", "N", "N", "N", "N", "N", "N", "Al", "Al", "Al", "Al", "Al", "Al", "Al", "N", "N", "N", "N", "N", "N", "N", "Al", "Al", "Al", "Al", "Al", "Al", "Al", "N", "N", "N", "N", "N", "N", "N", "Al", "Al", "Al", "Al", "Al", "Al", "Al", "N", "N", "N", "N", "N", "N", "N", "Al", "Al", "Al", "Al", "Al", "Al", "Al", "N", "N", "N", "N", "N", "N", "N", "Al", "Al", "Al", "Al", "Al", "Al", "Al", "N", "N", "N", "N", "N", "N", "N", "Al", "Al", "Al", "Al", "Al", "Al", "Al", "Ni", "Ni", "Ni", "Ni", "Ni", "Y", "Y", "Y", "Ni", "Ni", "Ni", "Ni", "Ni", "Ni", "Ni", "Ni", "Ni", "Y", "Ni", "Ni", "Y", "Ni", "Ni", "Y", "Ni", "Ni", "Ni", "Ni", "Ni", "Ni", "Ni", "Ni", "Ni", "Ni", "Ni", "Y", "Ni", "Ni", "Y", "Ni", "Ni", "Y", "Ni", "Ni"], "cartesian_positions_angstrom": [[-6.515, -2.375, -14.388], [-3.48, 0.296, -14.311], [-5.004, 2.088, -14.301], [-5.007, -4.229, -14.269], [-5.8, -0.15, -14.291], [-1.167, 0.771, -14.251], [-4.182, 4.306, -14.223], [-1.875, 4.868, -14.243], [-1.96, -1.49, -14.219], [-4.4, -2.317, -12.569], [-2.14, 2.735, -12.524], [-7.59, 1.967, -12.493], [-2.463, -0.229, -12.203], [-4.901, 3.279, -12.198], [-3.265, 5.309, -12.157], [-4.792, 0.759, -11.869], [-4.664, 2.645, -10.297], [-3.135, 0.009, -10.286], [-3.094, 5.374, -10.254], [-1.556, 2.7, -10.282], [-4.667, -2.675, -10.264], [-7.763, 2.667, -10.254], [-6.17, 0.038, -10.202], [-4.662, 4.477, -9.724], [-6.217, -3.595, -9.735], [-1.522, 4.493, -9.711], [-1.56, -0.898, -9.697], [-3.062, 1.815, -9.623], [-6.251, 1.824, -9.569], [-4.665, -0.951, -9.568], [-4.657, 4.472, -7.792], [-1.564, -0.895, -7.776], [-1.548, 4.489, -7.779], [-6.215, -3.586, -7.787], [-3.108, 1.791, -7.748], [-4.651, -0.901, -7.71], [-6.21, 1.806, -7.707], [-3.107, 5.376, -7.197], [-1.54, 2.7, -7.186], [-4.658, -2.715, -7.178], [-0.018, 0.013, -7.174], [-6.22, -0.001, -7.16], [-4.652, 2.701, -7.153], [-3.097, -0.002, -7.151], [-4.657, -2.697, -5.273], [-6.214, -0.0, -5.263], [-3.104, 0.001, -5.26], [-4.654, 2.693, -5.261], [-0.006, 0.002, -5.271], [-1.551, 2.692, -5.278], [-3.107, 5.38, -5.284], [-6.213, -3.586, -4.682], [-1.556, 4.483, -4.684], [-4.66, -0.9, -4.683], [-6.214, 1.796, -4.684], [-1.552, -0.9, -4.68], [-3.101, 1.795, -4.678], [-4.656, 4.485, -4.679], [-6.212, -3.586, -2.781], [-1.553, 4.483, -2.781], [-4.659, -0.897, -2.781], [-6.212, 1.793, -2.781], [-1.553, -0.897, -2.781], [-3.106, 1.793, -2.781], [-4.659, 4.483, -2.781], [-4.659, -2.69, -2.193], [-6.212, 0.0, -2.193], [-3.106, 0.0, -2.193], [-4.659, 2.69, -2.193], [0.0, 0.0, -2.193], [-1.553, 2.69, -2.193], [-3.106, 5.38, -2.193], [-4.659, -2.69, -0.294], [-6.212, 0.0, -0.294], [-3.106, 0.0, -0.294], [-4.659, 2.69, -0.294], [0.0, 0.0, -0.294], [-1.553, 2.69, -0.294], [-3.106, 5.38, -0.294], [-6.212, -3.586, 0.294], [-1.553, 4.483, 0.294], [-4.659, -0.897, 0.294], [-6.212, 1.793, 0.294], [-1.553, -0.897, 0.294], [-3.106, 1.793, 0.294], [-4.659, 4.483, 0.294], [-6.212, -3.586, 2.193], [-1.553, 4.483, 2.193], [-4.659, -0.897, 2.193], [-6.212, 1.793, 2.193], [-1.553, -0.897, 2.193], [-3.106, 1.793, 2.193], [-4.659, 4.483, 2.193], [-4.659, -2.69, 2.781], [-6.212, 0.0, 2.781], [-3.106, 0.0, 2.781], [-4.659, 2.69, 2.781], [0.0, 0.0, 2.781], [-1.553, 2.69, 2.781], [-3.106, 5.38, 2.781], [-4.651, -2.69, 4.679], [-6.206, -0.008, 4.682], [-3.11, -0.007, 4.679], [-4.655, 2.7, 4.682], [-0.01, -0.001, 4.682], [-1.553, 2.69, 4.685], [-3.11, 5.387, 4.679], [-6.2, -3.582, 5.261], [-1.562, 4.492, 5.261], [-4.652, -0.906, 5.288], [-6.212, 1.794, 5.245], [-1.565, -0.898, 5.288], [-3.109, 1.781, 5.261], [-4.654, 4.495, 5.288], [-6.212, 1.794, 7.123], [-1.571, 4.498, 7.155], [-3.109, 1.77, 7.156], [-6.19, -3.577, 7.155], [-1.575, -0.894, 7.206], [-4.65, -0.916, 7.206], [-4.646, 4.502, 7.206], [-1.553, 2.69, 7.684], [-7.757, 2.691, 7.718], [-6.216, 0.007, 7.718], [-4.663, 2.683, 7.718], [-3.122, 0.005, 7.829], [-3.093, 5.391, 7.828], [-4.655, -2.706, 7.829], [-1.553, 2.69, 9.545], [-7.745, 2.692, 9.58], [-6.222, 0.018, 9.58], [-4.668, 2.674, 9.581], [-3.148, 0.026, 9.812], [-3.062, 5.404, 9.81], [-4.66, -2.738, 9.811], [-3.097, 1.918, 10.267], [-1.45, 4.414, 10.269], [-6.324, -3.639, 10.266], [-6.211, 1.794, 10.27], [-1.502, -0.804, 10.334], [-4.604, 4.394, 10.335], [-4.766, -0.897, 10.337], [-1.547, 2.686, 12.448], [-0.77, 0.2, 12.539], [-6.006, -0.768, 12.54], [-4.104, 3.257, 12.542], [-6.216, 1.791, 12.688], [-4.948, -3.36, 12.998], [-2.388, 5.464, 13.001], [-3.542, 0.586, 13.002], [-1.256, 1.37, 14.586], [-6.77, -1.774, 14.586], [-2.845, 3.089, 14.584], [-7.486, 2.289, 14.646], [-6.002, 0.443, 14.647], [-5.15, 2.654, 14.647], [-4.4, 4.911, 14.702], [-4.42, -1.337, 14.699], [-2.053, -0.887, 14.707], [-2.084, 5.39, 16.699], [-5.751, -0.902, 16.624], [-1.551, 2.693, 16.611], [-3.625, 0.883, 16.698], [-1.008, 0.057, 16.63], [-3.11, -1.795, 16.639], [-5.161, -3.584, 16.7], [-4.109, 3.541, 16.63], [-6.213, 1.79, 16.635], [-2.839, 3.135, 18.622], [-5.956, 0.444, 18.622], [-6.729, -1.792, 18.62], [-4.409, -1.343, 18.606], [-1.294, 1.354, 18.62], [-2.068, -0.893, 18.608], [-7.504, 2.244, 18.625], [-4.394, 4.927, 18.622], [-5.176, 2.686, 18.619], [-2.075, 5.381, 20.544], [-5.699, -0.892, 20.635], [-1.527, 2.714, 20.615], [-3.619, 0.899, 20.563], [-1.034, 0.007, 20.604], [-3.148, -1.759, 20.588], [-5.17, -3.587, 20.556], [-4.133, 3.535, 20.608], [-6.202, 1.773, 20.612]]}}, {"contact_face": "(10-10)", "contact_strains_percent": [3.1, -3.8], "area_angstrom2": 75.2, "formula": "Al81N81Ni58Y13", "electron_barrier_eV": 3.01, "hole_barrier_eV": 2.6, "interface_energy_J_per_m2": 1.69, "rough_electron_barrier_at_the_opposite_face_eV": 2.33, "k_mesh": [4, 4, 1], "largest_force_eV_per_angstrom": 0.088, "relaxation_settled": true, "thickest_mixed_layer_angstrom": 0.0, "contact_atoms": 71, "contact_atoms_over_3.6_angstrom_from_the_semiconductors": 47, "structure_from_the_learned_potential": {"lattice_angstrom": [[9.318, 0.0, 0.0], [-4.659, 8.069, 0.0], [-0.264, 2.403, 35.467]], "species": ["Ni", "Ni", "Ni", "Ni", "Ni", "Ni", "Ni", "Ni", "Ni", "Ni", "Ni", "Ni", "Ni", "Ni", "Ni", "Ni", "Y", "Y", "Ni", "Ni", "Y", "Y", "Y", "N", "N", "N", "N", "N", "N", "N", "N", "N", "Al", "Al", "Al", "Al", "Al", "Al", "Al", "Al", "Al", "N", "N", "N", "N", "N", "N", "N", "N", "N", "Al", "Al", "Al", "Al", "Al", "Al", "Al", "Al", "Al", "N", "N", "N", "N", "N", "N", "N", "N", "N", "Al", "Al", "Al", "Al", "Al", "Al", "Al", "Al", "Al", "N", "N", "N", "N", "N", "N", "N", "N", "N", "Al", "Al", "Al", "Al", "Al", "Al", "Al", "Al", "Al", "N", "N", "N", "N", "N", "N", "N", "N", "N", "Al", "Al", "Al", "Al", "Al", "Al", "Al", "Al", "Al", "N", "N", "N", "N", "N", "N", "N", "N", "N", "Al", "Al", "Al", "Al", "Al", "Al", "Al", "Al", "Al", "N", "N", "N", "N", "N", "N", "N", "N", "N", "Al", "Al", "Al", "Al", "Al", "Al", "Al", "Al", "Al", "N", "N", "N", "N", "N", "N", "N", "N", "N", "Al", "Al", "Al", "Al", "Al", "Al", "Al", "Al", "Al", "N", "N", "N", "N", "N", "N", "N", "N", "N", "Al", "Al", "Al", "Al", "Al", "Al", "Al", "Al", "Al", "Ni", "Ni", "Ni", "Ni", "Ni", "Ni", "Ni", "Ni", "Ni", "Ni", "Ni", "Ni", "Ni", "Ni", "Ni", "Ni", "Ni", "Ni", "Ni", "Y", "Ni", "Y", "Y", "Y", "Ni", "Ni", "Ni", "Ni", "Ni", "Ni", "Ni", "Ni", "Ni", "Ni", "Ni", "Ni", "Ni", "Ni", "Ni", "Ni", "Y", "Y", "Y", "Y", "Ni", "Ni", "Ni", "Ni"], "cartesian_positions_angstrom": [[2.903, 0.101, -15.173], [-1.698, 4.174, -15.073], [2.875, 4.141, -14.966], [7.552, 0.134, -14.9], [1.651, 6.17, -14.599], [-0.542, 2.183, -14.407], [4.076, 2.105, -14.392], [-2.98, 6.139, -14.391], [1.728, 2.087, -14.366], [6.43, 2.208, -14.283], [-0.623, 6.206, -14.296], [3.95, 6.155, -14.175], [0.523, 0.076, -13.893], [0.622, 4.158, -13.857], [5.323, 0.165, -13.778], [5.158, 4.154, -13.679], [2.803, 0.059, -12.472], [-1.82, 4.32, -12.342], [5.144, 2.086, -12.24], [5.318, 6.15, -12.157], [2.95, 3.577, -12.123], [7.975, 0.88, -12.12], [1.276, 6.313, -11.984], [3.021, 5.343, -10.387], [-1.518, 2.699, -10.394], [4.63, 2.681, -10.384], [-3.082, 5.38, -10.378], [1.597, 8.021, -10.344], [9.29, 0.012, -10.318], [-0.025, 5.401, -10.286], [1.626, 2.708, -10.284], [3.1, 0.002, -10.193], [4.674, 4.492, -9.761], [6.209, 1.799, -9.737], [0.077, 1.829, -9.688], [-3.125, 7.174, -9.69], [3.144, 7.124, -9.642], [3.117, 1.774, -9.623], [-0.039, 7.209, -9.591], [-1.547, 4.491, -9.593], [1.506, 4.448, -9.596], [6.216, 1.793, -7.829], [4.655, 4.481, -7.845], [0.008, 1.8, -7.792], [-3.117, 7.163, -7.784], [3.11, 7.155, -7.773], [0.007, 7.175, -7.735], [-1.561, 4.481, -7.748], [1.54, 4.484, -7.739], [3.117, 1.8, -7.747], [4.672, 2.695, -7.183], [0.002, 0.001, -7.18], [6.223, 0.006, -7.171], [3.112, 5.367, -7.167], [6.189, 5.382, -7.17], [-1.566, 8.069, -7.165], [7.765, 2.674, -7.174], [1.557, 2.684, -7.152], [-0.004, 5.385, -7.132], [-0.001, 0.001, -5.288], [-1.554, 2.685, -5.286], [-3.114, 5.376, -5.283], [3.101, -0.002, -5.276], [1.552, 2.687, -5.27], [-0.003, 5.379, -5.26], [6.216, 0.004, -5.283], [4.667, 2.693, -5.29], [3.11, 5.374, -5.281], [3.108, 7.172, -4.678], [6.213, 1.793, -4.673], [4.659, 4.48, -4.669], [-3.11, 7.172, -4.676], [-0.001, 1.79, -4.673], [-1.559, 4.48, -4.674], [-0.001, 7.177, -4.674], [3.11, 1.793, -4.678], [1.554, 4.481, -4.67], [3.106, 7.173, -2.781], [6.212, 1.793, -2.781], [4.659, 4.483, -2.781], [-3.106, 7.173, -2.781], [0.0, 1.793, -2.781], [-1.553, 4.483, -2.781], [0.0, 7.173, -2.781], [3.106, 1.793, -2.781], [1.553, 4.483, -2.781], [0.0, 0.0, -2.193], [-1.553, 2.69, -2.193], [-3.106, 5.38, -2.193], [3.106, 0.0, -2.193], [1.553, 2.69, -2.193], [0.0, 5.38, -2.193], [6.212, 0.0, -2.193], [4.659, 2.69, -2.193], [3.106, 5.38, -2.193], [0.0, 0.0, -0.294], [-1.553, 2.69, -0.294], [-3.106, 5.38, -0.294], [3.106, 0.0, -0.294], [1.553, 2.69, -0.294], [0.0, 5.38, -0.294], [6.212, 0.0, -0.294], [4.659, 2.69, -0.294], [3.106, 5.38, -0.294], [3.106, 7.173, 0.294], [6.212, 1.793, 0.294], [4.659, 4.483, 0.294], [-3.106, 7.173, 0.294], [0.0, 1.793, 0.294], [-1.553, 4.483, 0.294], [0.0, 7.173, 0.294], [3.106, 1.793, 0.294], [1.553, 4.483, 0.294], [3.106, 7.173, 2.193], [6.212, 1.793, 2.193], [4.659, 4.483, 2.193], [-3.106, 7.173, 2.193], [0.0, 1.793, 2.193], [-1.553, 4.483, 2.193], [0.0, 7.173, 2.193], [3.106, 1.793, 2.193], [1.553, 4.483, 2.193], [0.0, 0.0, 2.781], [-1.553, 2.69, 2.781], [-3.106, 5.38, 2.781], [3.106, 0.0, 2.781], [1.553, 2.69, 2.781], [0.0, 5.38, 2.781], [6.212, 0.0, 2.781], [4.659, 2.69, 2.781], [3.106, 5.38, 2.781], [-0.002, 0.003, 4.687], [-1.554, 2.693, 4.685], [-3.102, 5.378, 4.685], [3.106, 0.001, 4.686], [1.553, 2.692, 4.686], [-0.001, 5.374, 4.681], [6.213, 0.001, 4.686], [4.658, 2.688, 4.688], [3.104, 5.382, 4.687], [3.106, 7.174, 5.27], [6.215, 1.795, 5.268], [4.659, 4.485, 5.26], [-3.108, 7.171, 5.26], [-0.002, 1.8, 5.266], [-1.55, 4.483, 5.28], [0.001, 7.164, 5.256], [3.102, 1.794, 5.269], [1.55, 4.484, 5.275], [0.002, 7.156, 7.153], [4.66, 4.487, 7.163], [-3.11, 7.17, 7.165], [-0.002, 1.807, 7.173], [6.217, 1.797, 7.18], [3.1, 1.793, 7.185], [3.108, 7.179, 7.186], [1.552, 4.485, 7.188], [-1.549, 4.484, 7.197], [-1.543, 8.05, 7.716], [4.66, 2.7, 7.731], [1.533, 8.065, 7.73], [0.009, 0.02, 7.732], [3.11, 5.376, 7.746], [6.207, 5.379, 7.751], [1.542, 2.697, 7.767], [-1.548, 2.692, 7.777], [0.005, 5.381, 7.791], [-1.533, 8.031, 9.615], [1.512, 8.056, 9.643], [4.655, 2.696, 9.643], [0.015, 0.035, 9.648], [3.125, 5.389, 9.664], [6.187, 5.385, 9.667], [1.54, 2.69, 9.698], [-1.551, 2.688, 9.711], [0.014, 5.374, 9.723], [3.113, 7.221, 10.153], [3.123, 1.745, 10.156], [6.163, 1.767, 10.235], [-3.116, 7.193, 10.24], [-1.576, 4.509, 10.32], [4.657, 4.472, 10.318], [1.587, 4.492, 10.341], [-0.009, 7.157, 10.388], [0.011, 1.79, 10.397], [7.415, 2.546, 12.077], [-1.95, 6.536, 12.245], [2.585, 2.575, 12.262], [2.605, 6.487, 12.306], [3.81, 0.532, 12.543], [6.173, 0.506, 12.552], [8.472, 0.465, 12.57], [6.164, 4.532, 12.582], [1.511, 0.494, 12.59], [3.79, 4.525, 12.685], [-0.839, 4.545, 12.735], [1.492, 4.536, 12.821], [5.0, 2.52, 12.96], [4.992, 6.539, 13.0], [0.32, 6.592, 13.092], [0.317, 2.485, 13.124], [4.988, 0.52, 14.676], [0.33, 0.488, 14.694], [4.999, 4.544, 14.714], [7.277, 2.508, 14.714], [0.294, 4.544, 14.804], [-2.032, 6.576, 14.794], [2.694, 2.49, 14.82], [2.682, 6.605, 14.836], [0.311, 2.524, 16.151], [5.001, 2.522, 16.203], [0.314, 6.564, 16.162], [4.994, 6.554, 16.226], [1.49, 0.512, 16.844], [6.153, 0.501, 16.843], [1.487, 4.544, 16.874], [6.146, 4.54, 16.862], [3.82, 0.505, 16.845], [8.486, 0.51, 16.832], [3.819, 4.539, 16.859], [-0.848, 4.544, 16.892], [2.65, 2.526, 17.581], [7.304, 2.52, 17.505], [2.674, 6.566, 17.566], [-2.027, 6.553, 17.569], [5.012, 2.542, 18.948], [0.275, 2.521, 18.92], [4.966, 6.562, 19.013], [0.336, 6.569, 18.907], [2.631, 0.491, 18.971], [7.383, 0.519, 18.968], [2.649, 4.564, 18.984], [-2.034, 4.523, 19.005]]}, "structure_relaxed_in_r2scan": {"lattice_angstrom": [[9.318, 0.0, 0.0], [-4.659, 8.069, 0.0], [-0.251, 2.383, 35.487]], "species": ["Ni", "Ni", "Ni", "Ni", "Ni", "Ni", "Ni", "Ni", "Ni", "Ni", "Ni", "Ni", "Ni", "Ni", "Ni", "Ni", "Y", "Y", "Ni", "Ni", "Y", "Y", "Y", "N", "N", "N", "N", "N", "N", "N", "N", "N", "Al", "Al", "Al", "Al", "Al", "Al", "Al", "Al", "Al", "N", "N", "N", "N", "N", "N", "N", "N", "N", "Al", "Al", "Al", "Al", "Al", "Al", "Al", "Al", "Al", "N", "N", "N", "N", "N", "N", "N", "N", "N", "Al", "Al", "Al", "Al", "Al", "Al", "Al", "Al", "Al", "N", "N", "N", "N", "N", "N", "N", "N", "N", "Al", "Al", "Al", "Al", "Al", "Al", "Al", "Al", "Al", "N", "N", "N", "N", "N", "N", "N", "N", "N", "Al", "Al", "Al", "Al", "Al", "Al", "Al", "Al", "Al", "N", "N", "N", "N", "N", "N", "N", "N", "N", "Al", "Al", "Al", "Al", "Al", "Al", "Al", "Al", "Al", "N", "N", "N", "N", "N", "N", "N", "N", "N", "Al", "Al", "Al", "Al", "Al", "Al", "Al", "Al", "Al", "N", "N", "N", "N", "N", "N", "N", "N", "N", "Al", "Al", "Al", "Al", "Al", "Al", "Al", "Al", "Al", "N", "N", "N", "N", "N", "N", "N", "N", "N", "Al", "Al", "Al", "Al", "Al", "Al", "Al", "Al", "Al", "Ni", "Ni", "Ni", "Ni", "Ni", "Ni", "Ni", "Ni", "Ni", "Ni", "Ni", "Ni", "Ni", "Ni", "Ni", "Ni", "Ni", "Ni", "Ni", "Y", "Ni", "Y", "Y", "Y", "Ni", "Ni", "Ni", "Ni", "Ni", "Ni", "Ni", "Ni", "Ni", "Ni", "Ni", "Ni", "Ni", "Ni", "Ni", "Ni", "Y", "Y", "Y", "Y", "Ni", "Ni", "Ni", "Ni"], "cartesian_positions_angstrom": [[2.889, 0.111, -15.172], [-1.723, 4.188, -15.088], [2.863, 4.157, -14.984], [7.53, 0.15, -14.908], [1.632, 6.181, -14.618], [-0.558, 2.203, -14.409], [4.068, 2.125, -14.402], [-3.0, 6.151, -14.389], [1.716, 2.1, -14.373], [6.412, 2.22, -14.284], [-0.644, 6.216, -14.288], [3.929, 6.176, -14.164], [0.51, 0.091, -13.885], [0.617, 4.176, -13.837], [5.312, 0.185, -13.764], [5.14, 4.173, -13.692], [2.796, 0.074, -12.483], [-1.837, 4.312, -12.366], [5.122, 2.129, -12.241], [5.296, 6.15, -12.154], [2.922, 3.577, -12.152], [7.973, 0.889, -12.136], [1.264, 6.32, -12.006], [3.03, 5.346, -10.347], [-1.52, 2.706, -10.359], [4.637, 2.676, -10.341], [-3.096, 5.39, -10.345], [1.598, 8.018, -10.299], [9.288, 0.011, -10.275], [-0.019, 5.411, -10.252], [1.629, 2.709, -10.245], [3.097, 0.005, -10.187], [4.667, 4.485, -9.755], [6.212, 1.798, -9.742], [0.074, 1.832, -9.694], [-3.124, 7.181, -9.686], [3.136, 7.127, -9.638], [3.118, 1.778, -9.626], [-0.037, 7.21, -9.599], [-1.546, 4.501, -9.604], [1.508, 4.455, -9.603], [6.22, 1.79, -7.813], [4.654, 4.48, -7.82], [0.007, 1.8, -7.779], [-3.114, 7.165, -7.767], [3.111, 7.154, -7.752], [0.006, 7.177, -7.725], [-1.56, 4.484, -7.742], [1.543, 4.487, -7.726], [3.12, 1.795, -7.731], [4.674, 2.692, -7.188], [0.003, 0.003, -7.184], [6.222, 0.006, -7.176], [3.113, 5.367, -7.166], [6.191, 5.382, -7.176], [-1.562, 8.068, -7.168], [7.766, 2.678, -7.182], [1.558, 2.685, -7.163], [-0.003, 5.386, -7.145], [-0.0, 0.002, -5.279], [-1.553, 2.687, -5.282], [-3.111, 5.378, -5.278], [3.103, -0.003, -5.269], [1.553, 2.688, -5.268], [-0.003, 5.38, -5.259], [6.217, 0.004, -5.276], [4.668, 2.693, -5.283], [3.111, 5.374, -5.271], [3.109, 7.173, -4.681], [6.215, 1.794, -4.677], [4.661, 4.48, -4.674], [-3.109, 7.173, -4.68], [0.001, 1.792, -4.678], [-1.557, 4.48, -4.679], [0.001, 7.177, -4.678], [3.11, 1.793, -4.683], [1.554, 4.481, -4.676], [3.106, 7.173, -2.781], [6.212, 1.793, -2.781], [4.659, 4.483, -2.781], [-3.106, 7.173, -2.781], [0.0, 1.793, -2.781], [-1.553, 4.483, -2.781], [0.0, 7.173, -2.781], [3.106, 1.793, -2.781], [1.553, 4.483, -2.781], [0.0, 0.0, -2.193], [-1.553, 2.69, -2.193], [-3.106, 5.38, -2.193], [3.106, 0.0, -2.193], [1.553, 2.69, -2.193], [0.0, 5.38, -2.193], [6.212, 0.0, -2.193], [4.659, 2.69, -2.193], [3.106, 5.38, -2.193], [0.0, 0.0, -0.294], [-1.553, 2.69, -0.294], [-3.106, 5.38, -0.294], [3.106, 0.0, -0.294], [1.553, 2.69, -0.294], [0.0, 5.38, -0.294], [6.212, 0.0, -0.294], [4.659, 2.69, -0.294], [3.106, 5.38, -0.294], [3.106, 7.173, 0.294], [6.212, 1.793, 0.294], [4.659, 4.483, 0.294], [-3.106, 7.173, 0.294], [0.0, 1.793, 0.294], [-1.553, 4.483, 0.294], [0.0, 7.173, 0.294], [3.106, 1.793, 0.294], [1.553, 4.483, 0.294], [3.106, 7.173, 2.193], [6.212, 1.793, 2.193], [4.659, 4.483, 2.193], [-3.106, 7.173, 2.193], [0.0, 1.793, 2.193], [-1.553, 4.483, 2.193], [0.0, 7.173, 2.193], [3.106, 1.793, 2.193], [1.553, 4.483, 2.193], [0.0, 0.0, 2.781], [-1.553, 2.69, 2.781], [-3.106, 5.38, 2.781], [3.106, 0.0, 2.781], [1.553, 2.69, 2.781], [0.0, 5.38, 2.781], [6.212, 0.0, 2.781], [4.659, 2.69, 2.781], [3.106, 5.38, 2.781], [-0.001, 0.004, 4.68], [-1.553, 2.694, 4.679], [-3.103, 5.379, 4.678], [3.106, 0.001, 4.68], [1.553, 2.693, 4.679], [0.0, 5.375, 4.676], [6.212, 0.001, 4.679], [4.658, 2.689, 4.68], [3.104, 5.382, 4.68], [3.106, 7.175, 5.274], [6.216, 1.796, 5.27], [4.659, 4.486, 5.264], [-3.107, 7.172, 5.267], [0.0, 1.8, 5.271], [-1.55, 4.485, 5.282], [0.001, 7.165, 5.262], [3.102, 1.796, 5.273], [1.551, 4.484, 5.279], [0.001, 7.156, 7.15], [4.658, 4.487, 7.155], [-3.109, 7.17, 7.162], [0.001, 1.806, 7.166], [6.218, 1.796, 7.169], [3.1, 1.795, 7.176], [3.108, 7.18, 7.178], [1.552, 4.485, 7.181], [-1.549, 4.486, 7.187], [-1.543, 8.053, 7.734], [4.662, 2.699, 7.742], [1.534, 8.066, 7.743], [0.009, 0.019, 7.75], [3.11, 5.378, 7.762], [6.206, 5.377, 7.765], [1.543, 2.697, 7.785], [-1.546, 2.693, 7.785], [0.005, 5.381, 7.807], [-1.535, 8.04, 9.617], [1.516, 8.06, 9.634], [4.66, 2.695, 9.631], [0.017, 0.031, 9.65], [3.124, 5.391, 9.66], [6.188, 5.38, 9.663], [1.544, 2.696, 9.699], [-1.543, 2.694, 9.692], [0.016, 5.373, 9.72], [3.111, 7.224, 10.183], [3.129, 1.75, 10.183], [6.177, 1.774, 10.241], [-3.109, 7.188, 10.258], [-1.574, 4.504, 10.334], [4.656, 4.466, 10.325], [1.592, 4.496, 10.349], [-0.007, 7.161, 10.39], [0.009, 1.793, 10.398], [7.395, 2.532, 12.122], [-1.955, 6.526, 12.26], [2.575, 2.56, 12.286], [2.608, 6.474, 12.321], [3.797, 0.519, 12.55], [6.164, 0.49, 12.535], [8.464, 0.451, 12.574], [6.158, 4.525, 12.591], [1.501, 0.48, 12.581], [3.792, 4.513, 12.682], [-0.848, 4.531, 12.743], [1.488, 4.524, 12.813], [4.997, 2.508, 12.899], [4.995, 6.526, 12.989], [0.313, 6.58, 13.067], [0.307, 2.473, 13.114], [4.989, 0.511, 14.674], [0.327, 0.484, 14.698], [4.995, 4.536, 14.719], [7.267, 2.5, 14.721], [0.299, 4.534, 14.801], [-2.033, 6.563, 14.81], [2.696, 2.486, 14.831], [2.678, 6.589, 14.845], [0.308, 2.516, 16.145], [4.998, 2.515, 16.202], [0.315, 6.558, 16.158], [4.99, 6.547, 16.224], [1.489, 0.504, 16.846], [6.151, 0.497, 16.841], [1.482, 4.535, 16.887], [6.144, 4.529, 16.868], [3.819, 0.5, 16.852], [8.484, 0.504, 16.837], [3.816, 4.531, 16.866], [-0.849, 4.537, 16.896], [2.647, 2.518, 17.589], [7.306, 2.513, 17.515], [2.672, 6.562, 17.575], [-2.028, 6.546, 17.578], [5.007, 2.537, 18.958], [0.275, 2.511, 18.934], [4.966, 6.555, 19.017], [0.33, 6.56, 18.918], [2.632, 0.488, 18.979], [7.38, 0.514, 18.975], [2.645, 4.553, 18.995], [-2.03, 4.52, 19.015]]}}, {"contact_face": "(0001)", "contact_strains_percent": [-3.8, -3.8], "area_angstrom2": 75.2, "formula": "Al81N81Ni64Y17", "electron_barrier_eV": 2.6, "hole_barrier_eV": 3.01, "interface_energy_J_per_m2": 1.6, "rough_electron_barrier_at_the_opposite_face_eV": 2.43, "k_mesh": [4, 4, 1], "largest_force_eV_per_angstrom": 0.092, "relaxation_settled": true, "thickest_mixed_layer_angstrom": 0.0, "contact_atoms": 81, "contact_atoms_over_3.6_angstrom_from_the_semiconductors": 60, "structure_from_the_learned_potential": {"lattice_angstrom": [[9.318, 0.0, 0.0], [-4.659, 8.069, 0.0], [2.511, 1.227, 36.952]], "species": ["Ni", "Ni", "Ni", "Ni", "Ni", "Ni", "Ni", "Ni", "Ni", "Ni", "Ni", "Ni", "Y", "Y", "Y", "Y", "Ni", "Ni", "Ni", "Ni", "Y", "N", "N", "N", "N", "N", "N", "N", "N", "N", "Al", "Al", "Al", "Al", "Al", "Al", "Al", "Al", "Al", "N", "N", "N", "N", "N", "N", "N", "N", "N", "Al", "Al", "Al", "Al", "Al", "Al", "Al", "Al", "Al", "N", "N", "N", "N", "N", "N", "N", "N", "N", "Al", "Al", "Al", "Al", "Al", "Al", "Al", "Al", "Al", "N", "N", "N", "N", "N", "N", "N", "N", "N", "Al", "Al", "Al", "Al", "Al", "Al", "Al", "Al", "Al", "N", "N", "N", "N", "N", "N", "N", "N", "N", "Al", "Al", "Al", "Al", "Al", "Al", "Al", "Al", "Al", "N", "N", "N", "N", "N", "N", "N", "N", "N", "Al", "Al", "Al", "Al", "Al", "Al", "Al", "Al", "Al", "N", "N", "N", "N", "N", "N", "N", "N", "N", "Al", "Al", "Al", "Al", "Al", "Al", "Al", "Al", "Al", "N", "N", "N", "N", "N", "N", "N", "N", "N", "Al", "Al", "Al", "Al", "Al", "Al", "Al", "Al", "Al", "N", "N", "N", "N", "N", "N", "Al", "N", "N", "N", "Al", "Al", "Al", "Al", "Al", "Al", "Al", "Al", "Ni", "Ni", "Ni", "Ni", "Ni", "Ni", "Ni", "Ni", "Y", "Y", "Y", "Y", "Ni", "Ni", "Ni", "Ni", "Ni", "Ni", "Ni", "Ni", "Ni", "Ni", "Ni", "Ni", "Y", "Ni", "Ni", "Y", "Ni", "Ni", "Y", "Ni", "Ni", "Y", "Ni", "Ni", "Ni", "Ni", "Ni", "Ni", "Ni", "Ni", "Ni", "Ni", "Ni", "Ni", "Ni", "Ni", "Y", "Ni", "Ni", "Y", "Ni", "Ni", "Y", "Ni", "Ni", "Y", "Ni", "Ni"], "cartesian_positions_angstrom": [[3.315, 5.266, -14.426], [0.992, 1.241, -14.355], [5.638, 5.258, -14.228], [4.488, 3.266, -14.222], [2.151, 7.277, -14.211], [0.991, 5.282, -14.213], [-1.343, 5.259, -14.159], [5.66, 1.24, -14.154], [3.306, 1.265, -14.148], [-2.541, 7.284, -14.15], [-0.109, 3.24, -14.088], [8.028, 1.18, -14.088], [-0.169, 7.288, -12.431], [6.883, 3.207, -12.387], [2.464, 3.842, -12.374], [4.127, 6.686, -12.36], [4.47, 2.024, -12.162], [-2.607, 5.89, -12.166], [-0.146, 4.695, -12.122], [6.758, 0.48, -12.122], [1.584, 0.876, -11.873], [3.113, 5.371, -10.453], [-3.095, 5.373, -10.338], [4.667, 2.679, -10.332], [1.567, 2.668, -10.321], [-4.637, 8.063, -10.321], [1.518, 8.045, -10.303], [0.001, 5.416, -10.296], [-1.551, 8.066, -10.287], [7.727, 2.708, -10.243], [4.667, 4.476, -9.761], [6.202, 1.774, -9.672], [-1.545, 4.496, -9.67], [1.538, 4.506, -9.676], [3.072, 7.167, -9.677], [-0.069, 1.829, -9.657], [3.159, 1.807, -9.622], [-3.094, 7.116, -9.622], [-0.006, 7.173, -9.579], [4.66, 4.481, -7.839], [1.558, 4.487, -7.796], [3.102, 7.164, -7.797], [-1.551, 4.495, -7.774], [6.202, 1.782, -7.775], [-0.002, 1.792, -7.778], [-3.105, 7.165, -7.759], [3.111, 1.794, -7.758], [0.001, 7.17, -7.733], [7.756, 2.693, -7.183], [3.117, 5.372, -7.183], [9.314, -0.001, -7.174], [1.55, 2.69, -7.173], [4.666, 2.698, -7.171], [6.206, 5.367, -7.17], [0.0, 5.37, -7.152], [6.219, 0.003, -7.151], [3.1, 0.002, -7.145], [-0.003, -0.002, -5.285], [-1.555, 2.689, -5.287], [-3.111, 5.375, -5.282], [3.104, -0.0, -5.267], [1.552, 2.691, -5.284], [0.002, 5.375, -5.271], [6.216, -0.002, -5.271], [4.659, 2.694, -5.282], [3.109, 5.376, -5.292], [3.108, 7.169, -4.674], [6.213, 1.795, -4.676], [4.658, 4.482, -4.671], [-3.11, 7.17, -4.675], [-0.003, 1.794, -4.679], [-1.555, 4.479, -4.676], [0.001, 7.171, -4.671], [3.105, 1.796, -4.675], [1.556, 4.481, -4.674], [3.106, 7.173, -2.781], [6.212, 1.793, -2.781], [4.659, 4.483, -2.781], [-3.106, 7.173, -2.781], [0.0, 1.793, -2.781], [-1.553, 4.483, -2.781], [0.0, 7.173, -2.781], [3.106, 1.793, -2.781], [1.553, 4.483, -2.781], [0.0, 0.0, -2.193], [-1.553, 2.69, -2.193], [-3.106, 5.38, -2.193], [3.106, 0.0, -2.193], [1.553, 2.69, -2.193], [0.0, 5.38, -2.193], [6.212, 0.0, -2.193], [4.659, 2.69, -2.193], [3.106, 5.38, -2.193], [0.0, 0.0, -0.294], [-1.553, 2.69, -0.294], [-3.106, 5.38, -0.294], [3.106, 0.0, -0.294], [1.553, 2.69, -0.294], [0.0, 5.38, -0.294], [6.212, 0.0, -0.294], [4.659, 2.69, -0.294], [3.106, 5.38, -0.294], [3.106, 7.173, 0.294], [6.212, 1.793, 0.294], [4.659, 4.483, 0.294], [-3.106, 7.173, 0.294], [0.0, 1.793, 0.294], [-1.553, 4.483, 0.294], [0.0, 7.173, 0.294], [3.106, 1.793, 0.294], [1.553, 4.483, 0.294], [3.106, 7.173, 2.193], [6.212, 1.793, 2.193], [4.659, 4.483, 2.193], [-3.106, 7.173, 2.193], [0.0, 1.793, 2.193], [-1.553, 4.483, 2.193], [0.0, 7.173, 2.193], [3.106, 1.793, 2.193], [1.553, 4.483, 2.193], [0.0, 0.0, 2.781], [-1.553, 2.69, 2.781], [-3.106, 5.38, 2.781], [3.106, 0.0, 2.781], [1.553, 2.69, 2.781], [0.0, 5.38, 2.781], [6.212, 0.0, 2.781], [4.659, 2.69, 2.781], [3.106, 5.38, 2.781], [0.0, 0.004, 4.677], [-1.55, 2.688, 4.677], [-3.107, 5.379, 4.713], [3.116, -0.006, 4.679], [1.55, 2.688, 4.677], [-0.0, 5.392, 4.679], [6.201, -0.006, 4.679], [4.659, 2.691, 4.713], [3.107, 5.379, 4.713], [3.1, 7.196, 5.253], [6.228, 1.778, 5.253], [4.659, 4.483, 5.271], [-3.101, 7.196, 5.253], [-0.0, 1.794, 5.266], [-1.532, 4.477, 5.253], [-0.0, 7.173, 5.305], [3.089, 1.778, 5.253], [1.531, 4.477, 5.253], [3.096, 7.212, 7.151], [6.24, 1.766, 7.152], [1.516, 4.475, 7.151], [3.079, 1.767, 7.151], [-1.516, 4.475, 7.152], [-3.095, 7.212, 7.152], [0.0, 1.795, 7.167], [4.659, 4.484, 7.27], [-0.0, 7.174, 7.25], [3.017, 5.434, 7.632], [4.66, 2.586, 7.634], [-3.016, 5.434, 7.634], [1.545, 2.686, 7.757], [0.0, 0.012, 7.757], [-1.544, 2.687, 7.759], [6.222, 0.007, 7.835], [0.0, 5.369, 7.835], [3.096, 0.008, 7.836], [3.087, 5.391, 9.531], [4.658, 2.669, 9.533], [-3.088, 5.39, 9.532], [1.562, 2.696, 9.655], [4.657, 8.058, 9.655], [7.753, 2.696, 9.658], [4.659, 4.483, 9.433], [6.244, 0.02, 9.786], [-0.001, 5.341, 9.786], [3.071, 0.02, 9.788], [-0.001, 1.794, 10.319], [1.642, 4.479, 10.321], [3.154, 7.097, 10.323], [3.146, 1.874, 10.326], [6.17, 1.872, 10.326], [-3.156, 7.098, 10.326], [-1.643, 4.479, 10.327], [-0.001, 7.173, 10.438], [2.32, 3.122, 12.58], [7.012, 3.124, 12.58], [4.666, 7.189, 12.582], [2.332, 5.827, 12.621], [4.668, 1.776, 12.626], [-2.31, 5.826, 12.624], [0.016, 1.784, 12.776], [0.011, 7.169, 12.843], [4.668, 4.475, 12.856], [2.359, 0.428, 13.042], [0.008, 4.499, 13.04], [6.978, 0.433, 13.043], [3.506, 2.471, 14.691], [-3.496, 6.483, 14.688], [3.513, 6.483, 14.689], [2.354, 4.472, 14.69], [5.828, 2.472, 14.691], [-2.334, 4.472, 14.689], [-1.163, 2.463, 14.742], [1.183, 2.464, 14.75], [0.01, 0.433, 14.751], [-1.166, 6.487, 14.778], [1.187, 6.485, 14.773], [4.669, 0.456, 14.781], [2.34, 0.44, 16.796], [0.022, 7.165, 16.753], [-2.344, 5.807, 16.727], [0.011, 4.476, 16.799], [2.357, 3.138, 16.734], [0.006, 1.794, 16.74], [6.999, 0.441, 16.8], [4.667, 7.151, 16.727], [2.356, 5.806, 16.73], [4.67, 4.475, 16.751], [6.991, 3.132, 16.724], [4.664, 1.817, 16.738], [-3.488, 6.491, 18.742], [4.671, 0.443, 18.742], [-1.152, 6.494, 18.725], [-1.154, 2.458, 18.756], [2.34, 4.475, 18.747], [1.176, 2.461, 18.742], [1.178, 6.489, 18.758], [0.01, 0.447, 18.731], [3.498, 6.489, 18.734], [3.503, 2.461, 18.766], [-2.32, 4.468, 18.727], [5.836, 2.46, 18.742], [2.342, 0.442, 20.687], [0.017, 7.164, 20.757], [-2.26, 5.786, 20.7], [0.014, 4.473, 20.725], [2.275, 3.169, 20.765], [0.027, 1.802, 20.778], [6.995, 0.444, 20.709], [4.605, 7.205, 20.707], [2.334, 5.799, 20.78], [4.67, 4.476, 20.683], [7.006, 3.126, 20.763], [4.719, 1.76, 20.75]]}, "structure_relaxed_in_r2scan": {"lattice_angstrom": [[9.318, 0.0, 0.0], [-4.659, 8.069, 0.0], [2.531, 1.218, 36.98]], "species": ["Ni", "Ni", "Ni", "Ni", "Ni", "Ni", "Ni", "Ni", "Ni", "Ni", "Ni", "Ni", "Y", "Y", "Y", "Y", "Ni", "Ni", "Ni", "Ni", "Y", "N", "N", "N", "N", "N", "N", "N", "N", "N", "Al", "Al", "Al", "Al", "Al", "Al", "Al", "Al", "Al", "N", "N", "N", "N", "N", "N", "N", "N", "N", "Al", "Al", "Al", "Al", "Al", "Al", "Al", "Al", "Al", "N", "N", "N", "N", "N", "N", "N", "N", "N", "Al", "Al", "Al", "Al", "Al", "Al", "Al", "Al", "Al", "N", "N", "N", "N", "N", "N", "N", "N", "N", "Al", "Al", "Al", "Al", "Al", "Al", "Al", "Al", "Al", "N", "N", "N", "N", "N", "N", "N", "N", "N", "Al", "Al", "Al", "Al", "Al", "Al", "Al", "Al", "Al", "N", "N", "N", "N", "N", "N", "N", "N", "N", "Al", "Al", "Al", "Al", "Al", "Al", "Al", "Al", "Al", "N", "N", "N", "N", "N", "N", "N", "N", "N", "Al", "Al", "Al", "Al", "Al", "Al", "Al", "Al", "Al", "N", "N", "N", "N", "N", "N", "N", "N", "N", "Al", "Al", "Al", "Al", "Al", "Al", "Al", "Al", "Al", "N", "N", "N", "N", "N", "N", "Al", "N", "N", "N", "Al", "Al", "Al", "Al", "Al", "Al", "Al", "Al", "Ni", "Ni", "Ni", "Ni", "Ni", "Ni", "Ni", "Ni", "Y", "Y", "Y", "Y", "Ni", "Ni", "Ni", "Ni", "Ni", "Ni", "Ni", "Ni", "Ni", "Ni", "Ni", "Ni", "Y", "Ni", "Ni", "Y", "Ni", "Ni", "Y", "Ni", "Ni", "Y", "Ni", "Ni", "Ni", "Ni", "Ni", "Ni", "Ni", "Ni", "Ni", "Ni", "Ni", "Ni", "Ni", "Ni", "Y", "Ni", "Ni", "Y", "Ni", "Ni", "Y", "Ni", "Ni", "Y", "Ni", "Ni"], "cartesian_positions_angstrom": [[3.295, 5.279, -14.427], [0.98, 1.248, -14.358], [5.621, 5.261, -14.224], [4.478, 3.279, -14.22], [2.117, 7.288, -14.225], [0.966, 5.304, -14.224], [-1.365, 5.261, -14.162], [5.647, 1.259, -14.16], [3.294, 1.282, -14.139], [-2.56, 7.287, -14.142], [-0.111, 3.248, -14.084], [8.02, 1.177, -14.082], [-0.208, 7.31, -12.486], [6.932, 3.18, -12.409], [2.428, 3.845, -12.4], [4.098, 6.722, -12.388], [4.462, 2.054, -12.138], [-2.643, 5.886, -12.141], [-0.153, 4.755, -12.107], [6.698, 0.457, -12.108], [1.586, 0.874, -11.885], [3.113, 5.376, -10.424], [-3.098, 5.379, -10.286], [4.664, 2.684, -10.282], [1.57, 2.672, -10.288], [-4.635, 8.063, -10.286], [1.53, 8.058, -10.256], [0.0, 5.404, -10.252], [-1.553, 8.07, -10.248], [7.721, 2.716, -10.211], [4.661, 4.482, -9.756], [6.199, 1.782, -9.669], [-1.55, 4.5, -9.668], [1.545, 4.508, -9.678], [3.078, 7.168, -9.676], [-0.066, 1.832, -9.666], [3.155, 1.807, -9.625], [-3.093, 7.123, -9.625], [-0.004, 7.175, -9.594], [4.66, 4.484, -7.81], [1.562, 4.486, -7.778], [3.108, 7.163, -7.778], [-1.551, 4.494, -7.752], [6.203, 1.786, -7.752], [-0.001, 1.794, -7.766], [-3.104, 7.169, -7.741], [3.11, 1.793, -7.741], [0.003, 7.172, -7.725], [7.758, 2.694, -7.187], [3.118, 5.372, -7.182], [9.316, 0.002, -7.179], [1.551, 2.691, -7.179], [4.664, 2.699, -7.174], [6.207, 5.37, -7.174], [0.002, 5.372, -7.163], [6.22, 0.002, -7.162], [3.104, 0.001, -7.153], [-0.002, 0.0, -5.277], [-1.553, 2.69, -5.278], [-3.11, 5.377, -5.272], [3.106, 0.001, -5.261], [1.551, 2.691, -5.277], [0.004, 5.376, -5.267], [6.216, -0.002, -5.267], [4.66, 2.695, -5.273], [3.109, 5.378, -5.279], [3.109, 7.172, -4.679], [6.214, 1.795, -4.682], [4.659, 4.483, -4.676], [-3.108, 7.172, -4.681], [-0.002, 1.794, -4.684], [-1.553, 4.481, -4.682], [0.002, 7.171, -4.678], [3.106, 1.797, -4.681], [1.556, 4.482, -4.679], [3.106, 7.173, -2.781], [6.212, 1.793, -2.781], [4.659, 4.483, -2.781], [-3.106, 7.173, -2.781], [0.0, 1.793, -2.781], [-1.553, 4.483, -2.781], [0.0, 7.173, -2.781], [3.106, 1.793, -2.781], [1.553, 4.483, -2.781], [0.0, 0.0, -2.193], [-1.553, 2.69, -2.193], [-3.106, 5.38, -2.193], [3.106, 0.0, -2.193], [1.553, 2.69, -2.193], [0.0, 5.38, -2.193], [6.212, 0.0, -2.193], [4.659, 2.69, -2.193], [3.106, 5.38, -2.193], [0.0, 0.0, -0.294], [-1.553, 2.69, -0.294], [-3.106, 5.38, -0.294], [3.106, 0.0, -0.294], [1.553, 2.69, -0.294], [0.0, 5.38, -0.294], [6.212, 0.0, -0.294], [4.659, 2.69, -0.294], [3.106, 5.38, -0.294], [3.106, 7.173, 0.294], [6.212, 1.793, 0.294], [4.659, 4.483, 0.294], [-3.106, 7.173, 0.294], [0.0, 1.793, 0.294], [-1.553, 4.483, 0.294], [0.0, 7.173, 0.294], [3.106, 1.793, 0.294], [1.553, 4.483, 0.294], [3.106, 7.173, 2.193], [6.212, 1.793, 2.193], [4.659, 4.483, 2.193], [-3.106, 7.173, 2.193], [0.0, 1.793, 2.193], [-1.553, 4.483, 2.193], [0.0, 7.173, 2.193], [3.106, 1.793, 2.193], [1.553, 4.483, 2.193], [0.0, 0.0, 2.781], [-1.553, 2.69, 2.781], [-3.106, 5.38, 2.781], [3.106, 0.0, 2.781], [1.553, 2.69, 2.781], [0.0, 5.38, 2.781], [6.212, 0.0, 2.781], [4.659, 2.69, 2.781], [3.106, 5.38, 2.781], [-0.0, 0.003, 4.672], [-1.552, 2.688, 4.672], [-3.108, 5.379, 4.698], [3.115, -0.006, 4.673], [1.55, 2.688, 4.672], [-0.001, 5.392, 4.673], [6.201, -0.006, 4.673], [4.658, 2.692, 4.698], [3.107, 5.378, 4.698], [3.099, 7.191, 5.261], [6.224, 1.778, 5.262], [4.659, 4.483, 5.279], [-3.1, 7.191, 5.262], [-0.001, 1.793, 5.275], [-1.534, 4.479, 5.262], [-0.0, 7.173, 5.314], [3.093, 1.778, 5.262], [1.533, 4.479, 5.261], [3.094, 7.201, 7.148], [6.23, 1.769, 7.149], [1.522, 4.477, 7.148], [3.085, 1.768, 7.149], [-1.523, 4.477, 7.149], [-3.096, 7.201, 7.149], [-0.002, 1.792, 7.164], [4.658, 4.482, 7.239], [-0.001, 7.172, 7.242], [3.03, 5.422, 7.667], [4.658, 2.602, 7.67], [-3.031, 5.423, 7.67], [1.547, 2.686, 7.772], [-0.001, 0.005, 7.774], [-1.55, 2.687, 7.774], [6.222, 0.006, 7.85], [-0.0, 5.366, 7.85], [3.094, 0.006, 7.851], [3.089, 5.388, 9.548], [4.657, 2.671, 9.552], [-3.092, 5.389, 9.552], [1.559, 2.693, 9.65], [4.658, 8.062, 9.653], [7.756, 2.694, 9.652], [4.658, 4.483, 9.549], [6.24, 0.015, 9.776], [0.001, 5.347, 9.777], [3.079, 0.015, 9.779], [-0.002, 1.794, 10.326], [1.633, 4.469, 10.342], [3.156, 7.108, 10.342], [3.133, 1.867, 10.346], [6.18, 1.866, 10.345], [-3.157, 7.11, 10.346], [-1.632, 4.472, 10.344], [0.001, 7.172, 10.448], [2.332, 3.131, 12.59], [7.007, 3.127, 12.583], [4.668, 7.175, 12.59], [2.341, 5.821, 12.605], [4.67, 1.785, 12.615], [-2.317, 5.824, 12.616], [0.014, 1.789, 12.758], [0.009, 7.172, 12.835], [4.672, 4.476, 12.965], [2.358, 0.431, 13.092], [0.01, 4.502, 13.092], [6.98, 0.432, 13.093], [3.509, 2.47, 14.709], [-3.491, 6.486, 14.71], [3.511, 6.486, 14.71], [2.351, 4.476, 14.71], [5.831, 2.47, 14.711], [-2.33, 4.474, 14.709], [-1.16, 2.464, 14.751], [1.184, 2.464, 14.757], [0.013, 0.436, 14.758], [-1.166, 6.491, 14.787], [1.187, 6.487, 14.78], [4.67, 0.457, 14.79], [2.34, 0.442, 16.82], [0.023, 7.166, 16.762], [-2.335, 5.806, 16.744], [0.012, 4.477, 16.822], [2.352, 3.138, 16.749], [0.007, 1.796, 16.748], [6.998, 0.442, 16.821], [4.664, 7.159, 16.741], [2.353, 5.808, 16.744], [4.671, 4.478, 16.784], [6.996, 3.129, 16.738], [4.666, 1.815, 16.755], [-3.486, 6.494, 18.757], [4.672, 0.443, 18.76], [-1.152, 6.496, 18.743], [-1.152, 2.461, 18.771], [2.341, 4.477, 18.765], [1.177, 2.461, 18.76], [1.178, 6.49, 18.773], [0.012, 0.448, 18.746], [3.5, 6.489, 18.75], [3.505, 2.462, 18.779], [-2.32, 4.47, 18.745], [5.838, 2.461, 18.762], [2.344, 0.443, 20.707], [0.023, 7.163, 20.781], [-2.258, 5.785, 20.726], [0.019, 4.473, 20.752], [2.278, 3.167, 20.792], [0.026, 1.808, 20.798], [6.991, 0.448, 20.728], [4.606, 7.206, 20.725], [2.332, 5.8, 20.801], [4.671, 4.476, 20.706], [7.011, 3.125, 20.786], [4.716, 1.764, 20.775]]}}], "notes_on_the_results": {"notes": ["the search could add or remove atoms at the chemical potentials given, as if from a reservoir, and the interface energy includes what that gained; had the two crystals been their only source, with pure elements left over, the same cells would give 1.96 J/m², or less if those elements reacted in turn", "the learned potential has no spin; in r²SCAN the moments were started parallel, and some may have turned over; no other start was tried, though another order may lie lower, and the real crystal may be antiferromagnetic or nonmagnetic"]}, "run_times": ["structure search with the learned potential PET-MAD, 3 runs (186 to 243 atoms): 1,229 to 1,544 s each on 16 vCPUs (AMD EPYC).", "r²SCAN relaxation in our DFT code, 3 runs (186 to 243 atoms): 467 to 713 s each on 16 vCPUs (Intel Xeon).", "r²SCAN single point in our DFT code (186 atoms): 8,517 s on 16 vCPUs (Intel Xeon).", "r²SCAN single point in our DFT code, 2 runs (233 to 243 atoms): 312 to 346 s each on 60 vCPUs (AMD EPYC).", "r²SCAN relaxation of the bulk contact, strained and unstrained, in our DFT code, 3 runs (6 atoms): 138 to 156 s each on 4 vCPUs (AMD EPYC, Intel Xeon)."]}